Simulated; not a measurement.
{"formula": "BaRh4B4", "space_group": "P4_2/n", "property": "electric field gradients and quadrupole couplings", "method": {"name": "r²SCAN", "program": "dft", "known_error": "In our tests on 74 crystals, 83 quadrupole couplings of various elements lay typically 10% from the measured ones, and within 25% four times in five, though small ones can be far off."}, "notes": ["The gradients are for atoms at rest. Vzz is the tensor's principal value of largest size. A coupling is the size of eQVzz/h, for the isotope's tabulated quadrupole moment Q (Stone, IAEA, INDC(NDS)-0833, 2021)."], "caution": "Some of these results are doubtful; see the notes after them.", "values": {"sites": {"Ba": {"Vzz_1e21_V_per_m2": 16.5, "asymmetry": 0.0, "isotope": "137Ba", "quadrupole_coupling_size_MHz": 94.4, "highest_NQR_line_MHz": 47.2}, "Rh": {"Vzz_1e21_V_per_m2": 2.77, "asymmetry": 0.76}, "B": {"Vzz_1e21_V_per_m2": 1.25, "asymmetry": 0.76, "Vzz_axis": "at 89° to its shortest bond (to B)", "isotope": "11B", "quadrupole_coupling_size_MHz": 1.22, "highest_NQR_line_MHz": 0.667}}}, "structure": {"origin_choice": 2, "cell": {"a": 7.745, "c": 3.959}, "sites": [["Ba", "2a", 0.25, 0.25, 0.25], ["Rh", "8g", 0.099, 0.6386, 0.1465], ["B", "8g", 0.0387, 0.9119, 0.1465]], "relaxed_in": "r²SCAN", "starting_structure": "a calculated one from the Alexandria database"}, "ground_state": {"method": "r²SCAN", "program": "dft", "energy_above_hull_meV_per_atom": 55, "magnetic_order": "none"}, "notes_on_the_results": {"notes": ["By Löwdin's projections, B's p orbital along the axis of Vzz holds 0.70 electrons, and the two across it 0.86 each on average. These counts move charge from anions to cations, so they compare only between sites with like neighbours, and to about 0.03 electron. In our tests an imbalance of under 0.2 electron followed the gradient poorly.", "At Ba and Rh, a coarser mesh of k-points may change the gradient by up to a quarter, or by 0.04 × 10²¹ V/m² where it is small."]}, "run_times": {"this_property": ["r²SCAN single point with electric field gradients, 2 runs (18 atoms): 11 s (400 k-points) and 12 s (784 k-points) on 16 vCPUs.", "r²SCAN single point (18 atoms, 400 k-points): 17 s on 16 vCPUs (Intel Xeon).", "Together these used 11 vCPU-minutes."]}}